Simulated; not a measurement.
{"formula": "LiY(CN2)2", "space_group": "Pbcn", "property": "relaxed structure and formation energy", "method": {"name": "r²SCAN", "program": "dft", "known_error": "On compounds other than oxides and halides in our tests, it missed measured formation enthalpies by 0.06 eV per atom and volumes by 1.6% on average. Its competing phases and elements may have used any of our builds. Put on one zero, their energies agreed within 0.13 meV per atom in nine of ten, but about one magnetic run in fifty ended in another state."}, "notes": ["The hull is built from a list of measured and predicted phases of these elements, in the same method. Most of those were relaxed by a learned potential and then loosely by DFT, which in a few left the potential's cell as it was.", "In our tests the cohesive energies of 22 transition metals missed by 0.4 eV per atom on average, and a compound carries its elements' errors in proportion.", "A label such as N1 counts that element's sites, in the structure's order.", "The formation energy is relative to bcc Li, hcp Y (ferromagnetic in r²SCAN, unlike the real metal; the moments lower that metal by about 40 meV per Y atom), graphite and N₂ molecules.", "The gap in r²SCAN is typically 20 to 30% too narrow, by our tests."], "values": {"formation_energy_eV_per_atom": -0.867, "energy_above_hull_meV_per_atom": 15, "cohesive_energy_eV_per_atom": 5.88, "band_gap_eV": 4.03, "gap_is_direct": false, "least_direct_gap_eV": 4.08, "density_g_per_cm3": 2.78, "volume_Å3_per_atom": 13.11, "magnetic_order": "none", "dimensions_of_bonding": 3, "is_polar": false, "nearest_neighbours_Å": {"C–N": 1.22, "Li–N": 2.19, "Y–N": 2.32}, "neighbours": {"Li": "6 N (2 at 2.19, 2 at 2.37 and 2 at 2.67 Å) [LiN₆ octahedron, uneven bonds, angles 77 to 98°]", "Y": "6 N (2 at 2.32, 2 at 2.34 and 2 at 2.38 Å) [YN₆ octahedron, angles 80 to 99°]", "C": "2 N at 1.22 and 1.23 Å (180° apart)", "N1": "1 C at 1.23 Å, 2 Y at 2.34 and 2.38 Å and 1 Li at 2.67 Å", "N2": "1 C at 1.22 Å, 2 Li at 2.19 and 2.37 Å and 1 Y at 2.32 Å"}, "shortest_distances_of_other_pairs_Å": {"Li–Y": 3.24, "Li–Li": 3.34, "Y–Y": 3.62}, "lowest_mixture_of_other_formulas": [{"formula": "Y2(CN2)3", "space_group": "C2/m", "share_of_atoms": 0.688, "formation_energy_eV_per_atom": -0.935, "structure_is_by_analogy": true}, {"formula": "Li2CN2", "space_group": "I4/mmm", "share_of_atoms": 0.312, "formation_energy_eV_per_atom": -0.765, "structure_is_from": "the Materials Project"}], "energy_above_that_mixture_meV_per_atom": 15}, "structure": {"cell": {"a": 9.826, "b": 7.037, "c": 6.069}, "sites": [["Li", "4c", 0, 0.0999, 0.25], ["Y", "4c", 0, 0.6398, 0.25], ["C", "8d", 0.2465, 0.1105, 0.5788], ["N", "8d", 0.1281, 0.3967, 0.0726], ["N", "8d", 0.1229, 0.1169, 0.5846]], "relaxed_in": "r²SCAN", "before_relaxation": {"source": "a calculated one from the Materials Project", "space_group": "Pbcn", "cell": {"a": 9.864, "b": 7.094, "c": 6.222}, "sites": [["Li", "4c", 0, 0.1133, 0.25], ["Y", "4c", 0, 0.6392, 0.25], ["C", "8d", 0.2499, 0.1136, 0.5822], ["N", "8d", 0.1243, 0.394, 0.0723], ["N", "8d", 0.1262, 0.1204, 0.5919]]}}, "notes_on_the_results": {"notes": ["DFT reaches this structure both by itself and after a learned potential has taken the relaxation's first steps. No distortion of lower symmetry was looked for, except any that an order of spins or orbitals brings, so the crystal may be unstable against one.", "Through its 6 N, Li shares edges with 2 Li and 4 Y. Through its 6 N, Y shares edges with 4 Li and 2 Y. That count leaves out C.", "An estimate puts this formula's other structure higher. It rests on a stored DFT result in the DFT code's r²SCAN+rVV10, shifted by a fit to the scale of the DFT code's r²SCAN. Only the shift depends on a structure that a learned potential relaxed. The nearest is in space group P2_1/m, and is estimated to lie about 5 meV per atom higher.", "The relaxed crystal is itself among the listed phases, one from the Materials Project, and the Materials Project or the COD lists a sample in its space group.", "No moments survive from a start with parallel spins.", "The band gap is indirect, from Γ to a point near k = (0, 0, 0.43). The least direct gap lies at Γ. Here k is in the reciprocal axes of the conventional cell."]}, "run_times": {"relaxation_and_ground_state": ["The learned potential PET-MAD, first guess at the structure, which DFT may not use (32 atoms): 15 s on 4 vCPUs (AMD EPYC).", "r²SCAN single point, 2 runs (32 atoms, 24 k-points, spin-polarised): 20 to 21 s each on 4 vCPUs (AMD EPYC).", "r²SCAN single point (32 atoms, 90 k-points): 8 s on 16 vCPUs (AMD EPYC).", "r²SCAN relaxation, 2 runs (32 atoms): 9 s (18 k-points, 6 steps) and 13 s (24 k-points, 8 steps) on 16 vCPUs (AMD EPYC).", "r²SCAN single point with band energies, 2 runs (32 atoms, 24 k-points): 8 s (bands at 21 k-points) and 14 s (bands at 57 k-points) on 16 vCPUs (AMD EPYC).", "r²SCAN single point with band energies (32 atoms, 24 k-points, bands at 7 k-points): 12 s on 4 vCPUs (AMD EPYC).", "Together these used 18 vCPU-minutes."]}}